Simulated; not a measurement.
{"formula": "CaPtIn4", "space_group": "Cmcm", "property": "orbital make-up of the electronic states", "method": {"name": "r²SCAN, with Löwdin's projections of the states", "program": "our DFT code", "known_error": "In our tests on 61 crystals, our DFT code and VASP agreed within 0.05 eV on a centre and 1 point on a share nine times in ten, but another choice of orbitals often changes a share by 10 to 60% of itself, and typically moves a centre by 0.1 eV, or by 0.3 for an early metal's d and 0.7 for a metal's p."}, "notes": ["Our DFT code projects the states on free atoms' orbitals, made orthogonal by Löwdin's method, and our own script averages over energy, so counts and shares are approximate.", "A shell's centre is the mean energy of the middle 80% of its filled states, over all its element's atoms, and its marks are the means around their 10% and 90% points. Its count includes its share of the bonds, so a formally empty shell has one too.", "Energies are from the Fermi level, and states are counted down to −12 eV, or −17 for In 5s and In 5p. A shell may have gaps between its marks, so its centre is a mean and needn't be a level. Weight in a distant band can pull a mark far out, and the centre too.", "Densities of states are of both spins, and are converged to about 5%, except beside narrow peaks and in dips. Those at the Fermi level are averaged over about 0.1 eV, so beside a steep edge they take in its tail.", "The rest of the states lies in shells that aren't named, such as most elements' outer s, or in no orbital, as between the atoms. Most metals' empty p shells aren't projected on, so their neighbours' counts and shares take in part of that weight.", "The empty d shell of Ca is projected on for the shares, and not for the counts.", "The d shell of Ca is wide enough to take in part of the neighbours' states, so its weight at the Fermi level can be too high.", "These states are calculated without spin–orbit coupling, which would split In 5p and Pt 5d."], "structure": {"cell": {"a": 4.473, "b": 16.647, "c": 7.608}, "sites": [["Ca", "4c", 0, 0.3698, 0.25], ["Pt", "4c", 0, 0.7265, 0.25], ["In", "4a", 0, 0, 0], ["In", "4c", 0, 0.564, 0.25], ["In", "8f", 0, 0.1825, 0.0485]], "relaxed_in": "r²SCAN", "starting_structure": "a calculated one from the Alexandria database"}, "values": {"filled_shells": {"Pt 5d": {"electrons_per_atom": 9.1, "centre_eV": -3.51, "lower_mark_eV": -4.9, "upper_mark_eV": -2.1}, "In 5s": {"electrons_per_atom": 1.2, "centre_eV": -5.56, "lower_mark_eV": -8.7, "upper_mark_eV": -1.6}, "In 5p": {"electrons_per_atom": 2.2, "centre_eV": -3.15, "lower_mark_eV": -7.3, "upper_mark_eV": -0.5}}, "states_at_the_fermi_level_per_eV_per_atom": 0.3, "mean_states_per_eV_per_atom_in_ranges_from_the_fermi_level": {"−1.5 to 0 eV": 0.44, "−0.3 to 0 eV": 0.37, "0 to 0.3 eV": 0.29, "0 to 1.5 eV": 0.3}, "shares_at_the_fermi_level_percent": {"In 5p": 59, "Ca 3d": 14, "In 5s": 12, "Pt 5d": 9, "the rest": 5}, "states_at_the_fermi_level_per_eV_per_atom_of_its_element": {"Ca 3d": 0.26, "Pt 5d": 0.17, "In 5s": 0.056, "In 5p": 0.27}}, "ground_state": {"method": "r²SCAN", "program": "our DFT code", "energy_above_hull_meV_per_atom": 7, "magnetic_order": "none"}, "repeats": [{"of": "the analysis of the shells", "report": ["Our own script projected VASP's r²SCAN states of our DFT code's structure on free atoms' orbitals, made orthogonal by Löwdin's method, so counts and shares are approximate.", "Filled states per atom, of the shells that this analysis covers, with their centre, and in brackets their mean energies around the 10% and the 90% mark: Pt 5d, 9.0 electrons at −3.51 eV (−4.89 to −2.11); In 5s, 1.2 electrons at −5.55 eV (−8.74 to −1.58); In 5p, 2.2 electrons at −3.20 eV (−7.47 to −0.55).", "Energies are from the Fermi level, and states are counted down to −12 eV, or −17 for In 5s and In 5p. A shell may have gaps between its marks, and a little weight in a distant band can pull either one far out."]}, {"of": "the analysis of the Fermi level", "report": ["Our own script projected VASP's r²SCAN states of our DFT code's structure on free atoms' orbitals, made orthogonal by Löwdin's method, so counts and shares are approximate.", "States at the Fermi level, per eV and per atom of each element: Ca 3d 0.263, Pt 5d 0.168, In 5s 0.057 and In 5p 0.268. So the states there are 14% Ca 3d, 9% Pt 5d, 12% In 5s, 58% In 5p and 6% in other orbitals. The d shell of Ca is wide enough to take in part of its neighbours' states, so its share can be too high.", "All the states, of both spins, per eV and atom: 0.306 at the Fermi level. Below it they average 0.372 over 0.3 eV and 0.440 over 1.5 eV, and above it 0.289 and 0.303.", "Within 1.5 eV of the Fermi level, and averaged over about 0.1 eV, that density is highest (0.50) at −0.80 eV. It is lowest (0.23) at +0.65 eV."]}], "notes_on_the_results": {"notes": ["Within 1.5 eV of the Fermi level the density of states, per eV and atom and averaged over about 0.1 eV, is highest (0.50) at −0.80 eV. Within 1.5 eV of the Fermi level it is lowest (0.23) at +0.65 eV."]}, "run_times": {"this_property": ["Our DFT code, r²SCAN single point with density of states, 2 runs (12 atoms, 320 k-points, 2,025-point k-mesh for the density of states): 54 to 58 s each on 16 vCPUs (AMD EPYC).", "Of these, the runs added for the analysis of the shells (methods run: r²SCAN) used 15 vCPU-minutes.", "Of these, the runs added for the analysis of the Fermi level (methods run: r²SCAN) used 14 vCPU-minutes.", "A calculation may also rest on runs that weren't added for it."]}}